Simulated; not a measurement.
{"subject": "Diffusion of Bi along the coincidence interface of Cu(111) with Ti(0001)", "series": ["Solutes and the host's own atoms diffusing along the coincidence interface of Cu(111) with Ti(0001), in which the moving element changes", "Diffusion of Bi along interfaces of Cu (fcc), in which the liner or cap changes"], "method": "Plane-wave PAW r²SCAN, at a cutoff of 450 eV, with no spin–orbit coupling, zero-point energy, tunnelling or entropy. The periodic cell has 120 sites and one defect, 8.8 Å from its images. Its size is fixed, as are the atoms at its second interface, 14.7 Å away through the Cu and 9.2 Å on the other side. The perfect crystal's cell has 108 sites, and meshes that are about as dense. A learned potential proposed the defect's forms and the hops between them, some of several atoms at once, from 4.5 Å into the Cu, where heights are negative, to 1.0 Å beyond the interface. The guest wasn't tried on the sites of the Ti or inside that, where it may lie lower. An optimiser of ours then relaxed on r²SCAN's forces the forms that might be lowest, and the forms and saddles of the lowest routes, aiming at 0.03 eV/Å, on 6 k-points and with a Gaussian smearing of 0.25 eV. Those runs had no spin. It passed by those of the host's hops that the potential, corrected by the case's DFT results, put about 0.3 eV or more under their route's top. Hops in which atoms pass from site to site in a ring round the cell were left out. Each relaxed hop was traced from end to end, in steps that move no atom by more than about 1 Å, so a short one may have no points but its ends and its top. No frequencies were calculated. Each energy is a single point on 35 k-points, with a search for lower electronic states, extrapolated from a smearing of 0.15 eV. There the program solves a few k-points and interpolates to the rest, and the search's trials take a coarser mesh. The other methods are such single points on r²SCAN's deciding structures, on 35 k-points, scaled to their own volume of Cu: PBEsol (360 eV, lengths × 0.9964) and RPBE (360 eV, lengths × 1.0269). Lengths, charges and moments are r²SCAN's. A route is a chain of hops that carries Bi on without end, at least partly along the named direction, and its migration barrier is its highest point over that defect's lowest form. A guest and its vacancy or extra atom travel together, within about half the cell's width, so routes on which they part are left out. Each activation energy counts from the lowest state in its own cell, so where the interface binds the mover it can have a higher one than the crystal and still carry more. An activation energy adds the cost of forming that defect from the lowest state of Bi in the same cell, with the host's atoms taken from or given to the perfect crystal.", "known_errors": "In random cases without a gap, a second search, twice as hard and on another potential, changed the easiest direction's value by 0.03 eV on average (2% of the mean value), and by over 0.1 eV in 4 of 32, and the other direction's by 0.02 eV on average (1% of the mean value), and by over 0.1 eV in 3 of 32. In tests, mostly of metals' grain boundaries, a new search in a cell of about twice the area changed the easiest direction's value by 0.15 eV on average (8% of the mean value), and by over 0.1 eV in 7 of 12, and the other direction's by 0.13 eV on average (6% of the mean value), and by over 0.1 eV in 3 of 11. One ordered boundary or interface at 0 K isn't a real one, which is more disordered and has many routes.", "lab_check": "This sort missed its lab check, of activation energies along wires' interfaces. Differences between liners or caps were off by 0.39 eV, or 128% of their measured size. Real liners and caps are often amorphous, and ours are crystals.", "clean_interface": {"method": "r²SCAN", "surface_cells_of_wire_and_partner": [4, 3], "angle_between_their_shortest_lattice_vectors_deg": 30.0, "wire_strain_percent": 0, "partner_principal_strains_percent": [-0.6, -0.6], "wire_thickness_A": 14.7, "partner_thickness_A": 9.2, "wire_atoms_in_a_full_layer": 12, "wire_atoms_added_at_the_interface": 0, "wires_outer_layers": [{"atoms": 12, "spacing_from_the_partners_first_layer_A": 2.27}], "pairs_across_the_interface": {"Cu-Ti": {"shortest_A": 2.49, "within_3.5_A": {"pairs_per_nm2": 54.2, "mean_A": 2.88}}}, "work_of_separation_J_m2": 3.37, "work_of_parting_one_layer_within_the_wire_J_m2": 2.93, "found_by": "learned potentials' searches over translations and the number of the wire's atoms, with the lowest forms relaxed in r²SCAN. The orientation and termination were chosen, and the interface was kept sharp."}, "in_the_perfect_crystal": [{"defect": "Bi on a site", "searched": {"PET-MAD": {"starts": 5, "forms": 1}, "r²SCAN": {"forms": 1}}, "forms": [{"form": "A", "Bi": {"neighbours_A": {"Cu": [2.66, 2.66, 2.66, 2.67, 2.67, 2.67, 2.67, 2.67, 2.67, 2.67, 2.67, 2.67]}, "next_atom_beyond_those_A": 3.59, "Voronoi_volume_A3": 13.4, "from_the_nearest_Cu_site_A": 0.0, "Bader_charge_e": 0.14}, "over_the_lowest_form_eV": {"r²SCAN": 0.0}}], "lowest_form_over_the_lowest_state_of_Bi_here_eV": {"r²SCAN": 0.0, "PBEsol": 0.0, "RPBE": 0.0}}, {"defect": "Bi in place of Cu, with one Cu vacancy", "searched": {"PET-MAD": {"starts": 20, "forms": 5, "paths": 9}, "r²SCAN": {"forms": 2, "paths": 2, "further_tops_looked_at": 1}}, "forms": [{"form": "A", "Bi": {"neighbours_A": {"Cu": [2.59, 2.59, 2.59, 2.59, 2.67, 2.67, 2.77, 2.77, 2.78, 2.78, 2.85]}, "next_atom_beyond_those_A": 3.34, "Voronoi_volume_A3": 15.1, "from_the_nearest_Cu_site_A": 0.32, "Bader_charge_e": 0.17}, "emptiest_Cu_site_before_it_was_emptied": {"neighbours_A": {"Cu": [2.53, 2.53, 2.53, 2.53, 2.53, 2.53, 2.53, 2.53, 2.53, 2.53, 2.53, 2.53]}, "next_atom_beyond_those_A": 3.58, "Voronoi_volume_A3": 11.4}, "nearest_atom_to_that_site_now_A": 2.21, "Bi_to_that_A": 2.21, "over_the_lowest_form_eV": {"r²SCAN": 0.0}}, {"form": "B", "Bi": {"neighbours_A": {"Cu": [2.65, 2.66, 2.66, 2.66, 2.66, 2.67, 2.67, 2.68, 2.68, 2.68, 2.68, 2.68]}, "next_atom_beyond_those_A": 3.57, "Voronoi_volume_A3": 13.4, "from_the_nearest_Cu_site_A": 0.03, "Bader_charge_e": 0.15}, "emptiest_Cu_site_before_it_was_emptied": {"neighbours_A": {"Cu": [2.53, 2.53, 2.53, 2.53, 2.53, 2.53, 2.53, 2.53, 2.53, 2.53, 2.53, 2.53]}, "next_atom_beyond_those_A": 3.58, "Voronoi_volume_A3": 11.4}, "nearest_atom_to_that_site_now_A": 2.39, "Bi_to_that_A": 4.35, "over_the_lowest_form_eV": {"r²SCAN": 0.59}}], "lowest_form_over_the_lowest_state_of_Bi_here_eV": {"r²SCAN": 0.55, "PBEsol": 0.64, "RPBE": 0.49}, "main_hops": [{"hop": 1, "between_forms": ["A", "A"], "atoms_that_move_A": [["Bi", 1.89]], "Bi_at_the_top": {"neighbours_A": {"Cu": [2.51, 2.51, 2.51, 2.51, 2.84, 2.84, 2.84, 2.85]}, "next_atom_beyond_those_A": 3.33, "Voronoi_volume_A3": 16.3, "Bader_charge_e": 0.26}, "top_over_its_two_ends_eV": {"r²SCAN": [0.31, 0.31]}, "top_over_the_lowest_form_eV": {"r²SCAN": 0.31}}, {"hop": 2, "between_forms": ["A", "B"], "atoms_that_move_A": [["Cu", 2.38]], "Cu_at_the_top": {"neighbours_A": {"Cu": [2.33, 2.34, 2.35, 2.37]}, "next_atom_beyond_those_A": 2.69, "Voronoi_volume_A3": 14.6, "Bader_charge_e": 0.06}, "top_over_its_two_ends_eV": {"r²SCAN": [0.91, 0.33]}, "top_over_the_lowest_form_eV": {"r²SCAN": 0.91}}], "lowest_route_in_any_direction": {"hops_in_a_repeat": 7, "repeat_A": 2.53, "highest_hop": 2, "migration_barrier_eV": {"r²SCAN": 0.91, "PBEsol": 0.92, "RPBE": 0.78}}}, {"defect": "Bi as an interstitial, or on a site beside an interstitial Cu atom", "not_calculated": "The learned potential put this defect's forms, and any routes that it found, over 1 eV above another's."}], "at_the_interface": [{"defect": "Bi on a site", "searched": {"PET-MAD": {"starts": 20, "forms": 5}, "r²SCAN": {"forms": 3}}, "forms": [{"form": "A", "Bi": {"height_A": -1.02, "neighbours_A": {"Cu": [2.56, 2.67, 2.68, 2.68, 2.69, 2.7, 2.71, 2.75, 2.81], "Ti": [2.72, 3.03, 3.05]}, "next_atom_beyond_those_A": 3.55, "Voronoi_volume_A3": 14.7, "from_the_nearest_Cu_site_A": 0.17}, "over_the_lowest_form_eV": {"r²SCAN": 0.0}}, {"form": "B", "Bi": {"height_A": -1.06, "neighbours_A": {"Cu": [2.58, 2.58, 2.58, 2.72, 2.72, 2.73, 2.73, 2.73, 2.73], "Ti": [2.88, 2.88, 2.88]}, "next_atom_beyond_those_A": 3.66, "Voronoi_volume_A3": 14.3, "from_the_nearest_Cu_site_A": 0.01}, "over_the_lowest_form_eV": {"r²SCAN": 0.1}}], "lowest_form_over_the_lowest_state_of_Bi_here_eV": {"r²SCAN": 0.0, "PBEsol": 0.0, "RPBE": 0.0}}, {"defect": "Bi in place of Cu, with one Cu vacancy", "searched": {"PET-MAD": {"starts": 96, "forms": 53, "paths": 112}, "r²SCAN": {"forms": 8, "paths": 8, "further_tops_looked_at": 6}}, "forms": [{"form": "A", "Bi": {"height_A": -1.05, "neighbours_A": {"Cu": [2.6, 2.61, 2.62, 2.7, 2.71, 2.72, 2.92, 2.99, 3.3], "Ti": [2.81, 2.82, 3.21, 3.22]}, "next_atom_beyond_those_A": 3.69, "Voronoi_volume_A3": 16.0, "from_the_nearest_Cu_site_A": 0.63}, "emptiest_Cu_site_before_it_was_emptied": {"height_A": -1.15, "neighbours_A": {"Cu": [2.42, 2.5, 2.53, 2.53, 2.54, 2.54, 2.54, 2.58, 2.64], "Ti": [2.49]}, "next_atom_beyond_those_A": 3.13, "Voronoi_volume_A3": 12.5}, "nearest_atom_to_that_site_now_A": 1.8, "Bi_to_that_A": 1.8, "over_the_lowest_form_eV": {"r²SCAN": 0.0}}, {"form": "B", "Bi": {"height_A": -1.03, "neighbours_A": {"Cu": [2.62, 2.63, 2.63, 2.66, 2.73, 2.78, 2.8, 2.84], "Ti": [2.77, 2.9, 3.17, 3.24]}, "next_atom_beyond_those_A": 3.5, "Voronoi_volume_A3": 15.8, "from_the_nearest_Cu_site_A": 0.47, "moment_muB": 0.01}, "emptiest_Cu_site_before_it_was_emptied": {"height_A": -1.15, "neighbours_A": {"Cu": [2.42, 2.5, 2.53, 2.53, 2.54, 2.54, 2.54, 2.58, 2.64], "Ti": [2.49]}, "next_atom_beyond_those_A": 3.13, "Voronoi_volume_A3": 12.5}, "nearest_atom_to_that_site_now_A": 2.07, "Bi_to_that_A": 2.23, "over_the_lowest_form_eV": {"r²SCAN": 0.05}}, {"form": "C", "Bi": {"height_A": -1.02, "neighbours_A": {"Cu": [2.61, 2.63, 2.66, 2.66, 2.67, 2.74, 2.85, 2.89, 3.37], "Ti": [2.76, 2.9, 3.17, 3.24]}, "next_atom_beyond_those_A": 3.8, "Voronoi_volume_A3": 15.7, "from_the_nearest_Cu_site_A": 0.49, "moment_muB": 0.01}, "emptiest_Cu_site_before_it_was_emptied": {"height_A": -1.15, "neighbours_A": {"Cu": [2.42, 2.5, 2.53, 2.53, 2.54, 2.54, 2.54, 2.58, 2.64], "Ti": [2.49]}, "next_atom_beyond_those_A": 3.13, "Voronoi_volume_A3": 12.5}, "nearest_atom_to_that_site_now_A": 2.09, "Bi_to_that_A": 2.22, "over_the_lowest_form_eV": {"r²SCAN": 0.06}}, {"form": "D", "Bi": {"height_A": -1.1, "neighbours_A": {"Cu": [2.54, 2.65, 2.7, 2.71, 2.73, 2.95, 3.02, 3.17, 3.19], "Ti": [2.76, 2.84, 3.17]}, "next_atom_beyond_those_A": 3.49, "Voronoi_volume_A3": 16.4, "from_the_nearest_Cu_site_A": 0.57}, "emptiest_Cu_site_before_it_was_emptied": {"height_A": -1.15, "neighbours_A": {"Cu": [2.42, 2.5, 2.53, 2.53, 2.54, 2.54, 2.54, 2.58, 2.64], "Ti": [2.49]}, "next_atom_beyond_those_A": 3.13, "Voronoi_volume_A3": 12.5}, "nearest_atom_to_that_site_now_A": 1.37, "Bi_to_that_A": 1.98, "host_atoms_well_off_their_sites": 5, "over_the_lowest_form_eV": {"r²SCAN": 0.37}}, {"form": "E", "Bi": {"height_A": -1.05, "neighbours_A": {"Cu": [2.61, 2.64, 2.68, 2.69, 2.7, 2.76, 2.78, 2.84, 2.88], "Ti": [2.66]}, "next_atom_beyond_those_A": 3.18, "Voronoi_volume_A3": 15.2, "from_the_nearest_Cu_site_A": 0.11}, "emptiest_Cu_site_before_it_was_emptied": {"height_A": -1.15, "neighbours_A": {"Cu": [2.42, 2.5, 2.53, 2.53, 2.54, 2.54, 2.54, 2.58, 2.64], "Ti": [2.49]}, "next_atom_beyond_those_A": 3.13, "Voronoi_volume_A3": 12.5}, "nearest_atom_to_that_site_now_A": 1.88, "Bi_to_that_A": 5.03, "over_the_lowest_form_eV": {"r²SCAN": 0.6}}], "lowest_form_over_the_lowest_state_of_Bi_here_eV": {"r²SCAN": 0.0, "PBEsol": 0.12, "RPBE": 0.09}, "main_hops": [{"hop": 1, "between_forms": ["D", "B"], "atoms_that_move_A": [["Bi", 1.66], ["Cu", 1.4], ["Cu", 1.09], ["Cu", 1.04]], "Bi_at_the_top": {"height_A": -1.1, "neighbours_A": {"Cu": [2.5, 2.6, 2.64, 2.89, 2.91, 3.03], "Ti": [2.78, 2.86, 3.14]}, "next_atom_beyond_those_A": 3.37, "Voronoi_volume_A3": 17.5}, "top_over_its_two_ends_eV": {"r²SCAN": [0.19, 0.5]}, "top_over_the_lowest_form_eV": {"r²SCAN": 0.56}}, {"hop": 2, "between_forms": ["D", "one that isn't listed"], "atoms_that_move_A": [["Cu", 2.02], ["Cu", 1.23], ["Cu", 1.06]], "Cu_at_the_top": {"height_A": -1.08, "neighbours_A": {"Cu": [2.29, 2.34, 2.41, 2.67, 2.77], "Ti": [2.57, 2.66]}, "next_atom_beyond_those_A": 3.13, "Voronoi_volume_A3": 14.8}, "top_over_the_lowest_form_eV": {"r²SCAN": 0.75}}, {"hop": 3, "between_forms": ["one that isn't listed", "one that isn't listed"], "atoms_that_move_A": [["Cu", 2.62]], "Cu_at_the_top": {"height_A": -1.13, "neighbours_A": {"Cu": [2.34, 2.38, 2.42, 2.43, 2.47, 2.59, 2.61, 2.79], "Ti": [2.52]}, "next_atom_beyond_those_A": 3.05, "Voronoi_volume_A3": 12.9}, "top_over_the_lowest_form_eV": {"r²SCAN": 0.75}}, {"hop": 4, "between_forms": ["D", "E"], "atoms_that_move_A": [["Cu", 1.28], ["Cu", 1.07]], "Cu_at_the_top": {"height_A": -1.02, "neighbours_A": {"Cu": [2.31, 2.35, 2.41, 2.45, 2.47, 2.68, 2.77], "Ti": [2.63, 2.77, 2.82]}, "next_atom_beyond_those_A": 3.41, "Voronoi_volume_A3": 13.0}, "top_over_its_two_ends_eV": {"r²SCAN": [0.4, 0.16]}, "top_over_the_lowest_form_eV": {"r²SCAN": 0.76}}, {"hop": 5, "between_forms": ["E", "B"], "atoms_that_move_A": [["Cu", 2.33]], "Cu_at_the_top": {"height_A": -1.1, "neighbours_A": {"Cu": [2.28, 2.35, 2.39, 2.65, 2.76], "Ti": [2.59, 2.64]}, "next_atom_beyond_those_A": 3.16, "Voronoi_volume_A3": 14.9}, "top_over_its_two_ends_eV": {"r²SCAN": [0.2, 0.75]}, "top_over_the_lowest_form_eV": {"r²SCAN": 0.8}}], "lowest_route_along_[-101]": {"highest_hop": 5, "migration_barrier_eV": {"r²SCAN": 0.8, "PBEsol": 0.76, "RPBE": 0.63}}, "lowest_route_along_[1-21]": {"highest_hop": 5, "migration_barrier_eV": {"r²SCAN": 0.8, "PBEsol": 0.76, "RPBE": 0.63}}}, {"defect": "Bi as an interstitial, or on a site beside an interstitial Cu atom", "not_calculated": "The learned potential put this defect's forms, and any routes that it found, over 1 eV above another's."}], "result": {"in the perfect crystal": {"carried_in_r²SCAN_by": "Bi in place of Cu, with one Cu vacancy", "activation_energy_eV": {"r²SCAN": 1.46, "PBEsol": 1.56, "RPBE": 1.26}}, "along [-101]": {"carried_in_r²SCAN_by": "Bi in place of Cu, with one Cu vacancy", "activation_energy_eV": {"r²SCAN": 0.8, "PBEsol": 0.88, "RPBE": 0.72}}, "along [1-21]": {"carried_in_r²SCAN_by": "Bi in place of Cu, with one Cu vacancy", "activation_energy_eV": {"r²SCAN": 0.8, "PBEsol": 0.88, "RPBE": 0.72}}, "easiest_top_over_the_lowest_state_in_the_perfect_crystal_eV": {"r²SCAN": 0.39, "PBEsol": 0.4, "RPBE": 0.29}, "easiest_direction_less_the_perfect_crystal_eV": {"r²SCAN": -0.66, "PBEsol": -0.68, "RPBE": -0.54}, "with_the_segregation_energy_counted": {"about": "That difference plus the segregation energy is the change in the activation energy of the flux of Bi, while it's dilute and in equilibrium with the perfect crystal. A strongly bound one soon fills its sites, and then gains less.", "easiest_direction_less_the_perfect_crystal_eV": {"r²SCAN": -1.07, "PBEsol": -1.16, "RPBE": -0.98}, "agreement": "The methods agree on the sign. In r²SCAN, PBEsol and RPBE that flux has a lower activation energy along the interface. They span 0.18 eV, or 16% of the largest."}, "log10_rates": {"about": "The common logarithm of (kT/h) exp(−E/kT), per second, with that activation energy as E. The prefactor is assumed, and entropies and correlation are left out, so it may be off by a few powers of ten.", "at_100_C": {"easiest direction": {"r²SCAN": 2.1, "PBEsol": 1.0, "RPBE": 3.2, "spread": 2.2}, "perfect crystal": {"r²SCAN": -6.8, "PBEsol": -8.2, "RPBE": -4.1, "spread": 4.1}}, "at_400_C": {"easiest direction": {"r²SCAN": 7.2, "PBEsol": 6.6, "RPBE": 7.8, "spread": 1.2}, "perfect crystal": {"r²SCAN": 2.2, "PBEsol": 1.5, "RPBE": 3.7, "spread": 2.2}}}}, "structures": {"of": "Bi in place of Cu, with one Cu vacancy, at the interface, relaxed in r²SCAN", "cell_A": [[7.5846, 4.379, 0.0], [-7.5846, 4.379, 0.0], [0.0, 0.0, 23.9018]], "interface_at_z_A": 11.95, "symbols": "Ti Ti Ti Ti Ti Ti Ti Ti Ti Cu Cu Cu Cu Cu Cu Cu Cu Cu Cu Cu Cu Ti Ti Ti Ti Ti Ti Ti Ti Ti Ti Ti Ti Ti Ti Ti Ti Ti Ti Ti Ti Ti Ti Ti Ti Ti Ti Ti Cu Cu Cu Cu Cu Cu Cu Cu Cu Cu Cu Cu Cu Cu Cu Cu Cu Cu Cu Cu Cu Cu Cu Cu Cu Cu Cu Cu Cu Cu Cu Cu Cu Cu Cu Cu Cu Cu Cu Cu Cu Cu Cu Cu Cu Cu Cu Cu Cu Cu Cu Cu Cu Cu Cu Cu Cu Cu Cu Cu Cu Cu Cu Cu Cu Cu Cu Cu Cu Cu Bi", "lowest_form_A": [[1.73, 2.94, 19.98], [-0.8, 1.48, 19.98], [1.73, 0.02, 19.99], [-0.8, 7.32, 19.98], [-3.32, 5.86, 19.98], [-0.8, 4.4, 19.99], [4.26, 7.32, 19.98], [1.73, 5.86, 19.98], [4.26, 4.4, 19.99], [0.47, 2.21, 22.22], [1.73, 0.02, 22.43], [4.26, 0.02, 22.22], [3.0, 2.22, 22.22], [-2.05, 6.59, 22.22], [-0.8, 4.4, 22.43], [1.73, 4.4, 22.22], [0.47, 6.6, 22.22], [3.0, 6.59, 22.22], [4.26, 4.4, 22.43], [6.78, 4.4, 22.22], [5.52, 6.6, 22.22], [2.73, 1.39, 13.28], [0.08, -0.14, 13.26], [0.13, 2.84, 12.78], [1.71, 2.9, 15.3], [-0.73, 1.49, 15.29], [1.79, -0.07, 15.42], [2.59, 1.45, 17.75], [0.07, -0.0, 17.76], [0.07, 2.92, 17.73], [0.09, 5.72, 13.12], [-2.35, 4.29, 13.12], [-2.46, 7.3, 13.08], [-0.8, 7.21, 15.39], [-3.19, 5.82, 15.39], [-0.7, 4.24, 15.3], [0.05, 5.81, 17.75], [-2.43, 4.38, 17.75], [-2.47, 7.32, 17.78], [5.13, 5.8, 13.13], [2.64, 4.35, 13.13], [2.6, 7.29, 13.09], [4.24, 7.28, 15.35], [1.79, 5.86, 15.35], [4.33, 4.3, 15.36], [5.12, 5.83, 17.74], [2.61, 4.38, 17.75], [2.59, 7.31, 17.77], [1.71, 1.54, 0.47], [0.47, 3.7, 0.49], [-2.1, 3.71, 0.48], [-0.82, 1.53, 0.44], [2.96, 0.83, 2.52], [1.69, 3.01, 2.55], [-0.84, 3.01, 2.53], [0.42, 0.83, 2.52], [4.21, 0.14, 4.59], [2.95, 2.32, 4.6], [0.41, 2.32, 4.6], [1.68, 0.13, 4.57], [-2.13, 3.81, 6.65], [-0.9, 1.64, 6.64], [1.66, 1.63, 6.64], [0.4, 3.8, 6.7], [-0.87, 3.11, 8.77], [0.31, 0.94, 8.59], [2.95, 0.96, 8.66], [1.65, 3.12, 8.8], [4.13, 0.27, 10.84], [3.04, 2.65, 10.98], [-0.81, 5.92, 0.48], [-2.06, 8.08, 0.49], [-4.63, 8.08, 0.48], [-3.34, 5.9, 0.44], [0.43, 5.2, 2.53], [-0.83, 7.4, 2.54], [-3.36, 7.39, 2.53], [-2.1, 5.21, 2.53], [1.68, 4.5, 4.61], [0.42, 6.7, 4.58], [-2.11, 6.7, 4.59], [-0.84, 4.5, 4.6], [-4.66, 8.18, 6.68], [-3.38, 6.01, 6.65], [-0.86, 6.0, 6.65], [-2.13, 8.2, 6.66], [-3.4, 7.51, 8.76], [-2.13, 5.27, 8.7], [0.37, 5.32, 8.74], [-0.88, 7.5, 8.71], [-2.08, 6.69, 10.72], [-0.87, 4.58, 10.86], [1.54, 4.65, 10.86], [0.38, 6.85, 10.86], [4.24, 5.92, 0.48], [3.0, 8.08, 0.48], [0.43, 8.09, 0.48], [1.71, 5.9, 0.44], [5.48, 5.21, 2.53], [4.22, 7.4, 2.54], [1.69, 7.39, 2.52], [2.95, 5.2, 2.53], [6.73, 4.52, 4.58], [5.46, 6.7, 4.59], [2.94, 6.7, 4.59], [4.2, 4.51, 4.6], [0.4, 8.19, 6.61], [1.66, 6.0, 6.65], [4.17, 6.0, 6.66], [2.93, 8.2, 6.63], [1.65, 7.48, 8.66], [2.89, 5.27, 8.72], [5.41, 5.32, 8.75], [4.19, 7.5, 8.7], [2.93, 6.76, 10.69], [4.11, 4.7, 10.88], [6.44, 4.6, 10.95], [5.44, 6.91, 10.85], [1.45, 0.58, 10.9]], "top_of_the_easiest_route_A": [[1.73, 2.94, 19.98], [-0.8, 1.48, 19.98], [1.73, 0.02, 19.99], [-0.8, 7.32, 19.98], [-3.32, 5.86, 19.98], [-0.8, 4.4, 19.99], [4.26, 7.32, 19.98], [1.73, 5.86, 19.98], [4.26, 4.4, 19.99], [0.47, 2.21, 22.22], [1.73, 0.02, 22.43], [4.26, 0.02, 22.22], [3.0, 2.22, 22.22], [-2.05, 6.59, 22.22], [-0.8, 4.4, 22.43], [1.73, 4.4, 22.22], [0.47, 6.6, 22.22], [3.0, 6.59, 22.22], [4.26, 4.4, 22.43], [6.78, 4.4, 22.22], [5.52, 6.6, 22.22], [2.6, 1.37, 13.12], [0.12, -0.06, 13.1], [-0.26, 2.94, 13.34], [1.67, 2.9, 15.32], [-0.82, 1.36, 15.4], [1.76, -0.1, 15.3], [2.54, 1.46, 17.74], [0.07, 0.0, 17.76], [0.02, 2.94, 17.77], [0.07, 5.82, 13.15], [-2.47, 4.43, 13.12], [-2.48, 7.31, 13.08], [-0.84, 7.31, 15.35], [-3.34, 5.86, 15.37], [-0.84, 4.43, 15.45], [0.05, 5.85, 17.75], [-2.49, 4.39, 17.77], [-2.48, 7.32, 17.75], [5.03, 5.71, 13.16], [2.56, 4.24, 13.02], [2.64, 7.24, 12.88], [4.28, 7.32, 15.29], [1.8, 5.83, 15.26], [4.18, 4.31, 15.36], [5.07, 5.83, 17.75], [2.56, 4.36, 17.74], [2.58, 7.31, 17.73], [1.75, 1.53, 0.47], [0.5, 3.69, 0.48], [-2.06, 3.69, 0.49], [-0.78, 1.51, 0.44], [3.03, 0.8, 2.52], [1.77, 2.99, 2.54], [-0.76, 2.99, 2.52], [0.5, 0.8, 2.52], [4.3, 0.09, 4.6], [3.05, 2.28, 4.57], [0.52, 2.29, 4.58], [1.78, 0.09, 4.58], [-2.01, 3.76, 6.66], [-0.72, 1.58, 6.65], [1.8, 1.57, 6.62], [0.52, 3.77, 6.66], [-0.76, 3.08, 8.71], [0.55, 0.83, 8.69], [3.06, 0.87, 8.71], [1.88, 3.09, 8.6], [1.87, 0.04, 10.83], [4.24, 0.19, 10.79], [3.33, 2.42, 10.84], [-0.78, 5.9, 0.48], [-2.02, 8.07, 0.48], [-4.59, 8.07, 0.48], [-3.3, 5.89, 0.44], [0.5, 5.18, 2.53], [-0.76, 7.37, 2.55], [-3.29, 7.37, 2.52], [-2.04, 5.18, 2.53], [1.78, 4.47, 4.59], [0.51, 6.65, 4.61], [-2.01, 6.66, 4.59], [-0.76, 4.47, 4.6], [-4.5, 8.14, 6.6], [-3.26, 5.95, 6.65], [-0.74, 5.95, 6.68], [-1.98, 8.15, 6.63], [-3.21, 7.45, 8.67], [-1.99, 5.23, 8.73], [0.55, 5.26, 8.83], [-0.71, 7.46, 8.7], [-1.93, 6.72, 10.72], [-0.8, 4.64, 10.95], [2.22, 5.62, 10.85], [0.39, 6.97, 10.9], [4.28, 5.91, 0.48], [3.03, 8.07, 0.48], [0.47, 8.07, 0.48], [1.75, 5.89, 0.44], [5.56, 5.18, 2.52], [4.29, 7.37, 2.55], [1.76, 7.36, 2.53], [3.03, 5.18, 2.53], [6.84, 4.48, 4.58], [5.58, 6.66, 4.59], [3.03, 6.66, 4.61], [4.32, 4.47, 4.57], [0.54, 8.14, 6.65], [1.78, 5.94, 6.68], [4.33, 5.96, 6.63], [3.05, 8.13, 6.68], [1.82, 7.39, 8.78], [3.11, 5.22, 8.66], [5.58, 5.28, 8.7], [4.3, 7.43, 8.77], [4.34, 4.58, 10.86], [6.71, 4.66, 10.79], [5.43, 6.86, 10.91], [0.78, 2.51, 10.91]]}, "run_times": ["search for forms and paths on the learned potential PET-MAD, 14 runs (107 to 120 atoms): 2 to 3,515 s each on 8 vCPUs (AMD EPYC, Intel Xeon).", "search for forms and paths on the learned potential PET-MAD, 2 runs (119 to 121 atoms): 1,428 to 2,123 s each on 16 vCPUs (AMD EPYC).", "force constants on the learned potential PET-MAD, from which DFT's optimiser starts, 7 runs (119 to 120 atoms): 38 to 226 s each on 8 vCPUs (AMD EPYC, Intel Xeon).", "r²SCAN relaxations of forms, paths and saddles in the DFT code, 10 runs (119 to 120 atoms): 13 to 97 s each on one H100.", "r²SCAN single point, with a search for lower electronic states, in the DFT code, 12 runs (119 to 120 atoms): 55 to 78 s each on one H100.", "PBEsol stresses of the perfect crystal, for its lattice, in the DFT code (1 atoms): 4 s on 16 vCPUs (AMD EPYC).", "PBEsol single point, with a search for lower electronic states, in the DFT code, 5 runs (119 to 120 atoms): 25 to 33 s each on one H100.", "RPBE stresses of the perfect crystal, for its lattice, in the DFT code (1 atoms): 5 s on 16 vCPUs (AMD EPYC).", "RPBE single point, with a search for lower electronic states, in the DFT code, 5 runs (119 to 120 atoms): 25 to 30 s each on one H100.", "r²SCAN single point, with a search for lower electronic states, in the DFT code (120 atoms): 58 s on one H200.", "PBEsol single point, with a search for lower electronic states, in the DFT code (120 atoms): 21 s on one H200.", "RPBE single point, with a search for lower electronic states, in the DFT code (120 atoms): 23 s on one H200.", "r²SCAN relaxations of forms, paths and saddles in the DFT code, 5 runs (107 to 108 atoms): 104 to 259 s each on 8 vCPUs (AMD EPYC).", "r²SCAN single point, with a search for lower electronic states, in the DFT code, 6 runs (107 to 108 atoms): 341 to 371 s each on 16 vCPUs (AMD EPYC).", "PBEsol single point, with a search for lower electronic states, in the DFT code, 4 runs (107 to 108 atoms): 309 to 515 s each on 8 vCPUs (AMD EPYC).", "RPBE single point, with a search for lower electronic states, in the DFT code, 4 runs (107 to 108 atoms): 333 to 407 s each on 8 vCPUs (AMD EPYC)."]}